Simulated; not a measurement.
{"formula": "KSbSe2", "space_group": "P-1", "property": "the band gap in the modified Becke–Johnson potential, a semilocal stand-in for a hybrid", "method": {"name": "the mBJ potential, starting from the crystal as relaxed in r²SCAN+rVV10", "program": "VASP 6.6.1", "run_in": "mBJ", "in_general": "Tran and Blaha's potential (2009) is made for gaps. It is self-consistent on the ground state's structure and magnetic order, without spin–orbit coupling. In our tests against measured gaps, it erred by 0.2 eV without bias for 29 common s–p semiconductors, where r²SCAN was 0.55 too low. mBJ averaged 0.7 too low for wide-gap insulators, 0.4 for empty d shells and 1.3 for copper(I). Open d shells can be far off. VASP gives the potential and its levels, and our own scripts find the band edges.", "caveats": ["The authors of mBJ fitted its two parameters to the measured band gaps of 23 solids, and this crystal may have been among them."]}, "structure": {"cell": {"a": 6.435, "b": 6.435, "c": 12.427, "alpha": 99.34, "beta": 99.13, "gamma": 103.32}, "sites": [["K", "2i", 0.063, 0.3236, 0.1538], ["K", "2i", 0.4125, 0.7244, 0.5868], ["Sb", "2i", 0.0772, 0.1989, 0.65], ["Sb", "2i", 0.4897, 0.7742, 0.087], ["Se", "2i", 0.0681, 0.216, 0.4066], ["Se", "2i", 0.1009, 0.2142, 0.8796], ["Se", "2i", 0.4757, 0.8155, 0.8628], ["Se", "2i", 0.493, 0.2524, 0.6753]], "relaxed_in": "r²SCAN+rVV10", "starting_structure": "a measured one from the Crystallography Open Database"}, "values": {"band_gap_in_mBJ_in_eV": 1.93, "excess_of_the_least_direct_gap_over_the_band_gap_in_mBJ_in_eV": 0}, "notes_on_the_results": {"notes": ["Band gap in mBJ, by VASP, on the structure that r²SCAN+rVV10 gave: 1.93 eV, direct, at the zone-boundary point k = (0, 0.5, 0). Here k is in the reciprocal axes of the conventional cell.", "The potential's strength c, which follows from the cell's mean of |∇ρ|/ρ, is 1.26. Becke and Johnson's own potential has c = 1.", "Band gap in r²SCAN+rVV10 itself, by our DFT code in the ground state: 1.64 eV, indirect, from the zone-boundary point k = (0, 0.5, 0) to a point near k = (−0.49, 0.15, 0.32)."]}, "run_times": {"this_calculation": ["VASP, mBJ ground state and band-edge search (16 atoms, 24 k-points): 18 min on 16 vCPUs (AMD EPYC)."]}}